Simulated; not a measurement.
{"material": "amorphous Al₂Sn₂O₇ on GaN", "family": "amorphous insulators on GaN and silicon carbide", "design": {"channel": "GaN", "host": "Al", "guest": "Sn", "share": 0.5, "nitrogen": 0}, "what": "one periodic stack of amorphous Al₂Sn₂O₇ and GaN(0001), with two interfaces", "formula": "Al22Ga120Sn22H18N120O86", "method": "Quenched from the melt with the learned potential PET-MAD, and partly relaxed in r²SCAN with the channel's inner planes held. The barriers use this stack's line-up, HSE06 edges for the channel, and dielectric-dependent PBE0 edges for the vibrating glass. The channel is two mirrored halves, whose backs are capped with hydrogen and face each other across a gap.", "check_against_measurements": {"summary": "Barriers for holes were compared with 18 photoemission values from three groups, mostly of simple oxides on GaN. A change of insulator within one group's values was 0.63 eV off, against 1.03 eV for predicting no change, but among the metal oxides alone it was hardly better than predicting no change. Barriers for electrons failed the same check (1.6 eV off, no better than no change), and oxynitrides, the interface's own dipole and the other properties are unchecked.", "properties": {"barrier for holes": {"bar": "missed, with an error in a change of 0.63 eV, where 0.5 was allowed and predicting no change gives 1.03", "least_change_taken_as_resolved": "0.65 eV"}}, "failed": {"barrier for electrons": "an error in a change of 1.63 eV, against a bar of 0.50 and 1.60 for predicting no change"}}, "known_limit": "Against 12 measured cases on GaN and SiC, ten of this method's conduction edges were within about 0.8 eV, as often high as low. MgO's was about 3 eV too low, and that of an oxide of Al and Ti 1.5 eV too high. So a change in the barrier for electrons between insulators was no better than predicting none.", "caveats": ["By our own rule, a cell is partly crystallised if its cations' strongest Bragg peak is over half a perfect crystal's. Glassy ones have 0.15 to 0.4 of it, and some lie between.", "The hybrid's gaps of these glasses can miss those of real films by about 2 eV either way. Silica's is 9.9 eV against a measured 8.9 (Afanas'ev and Stesmans, 2000), and MgO's barriers on GaN are 2.3 eV for holes and 0.1 for electrons, against a measured 1.2 and 2.8 (Supardan and colleagues, 2019)."], "against_photoemission": "This very pair wasn't compared. In the check's Al₂O₃ on GaN, the insulator's conduction edge over the channel's valence edge is 0.13 eV above the median of 3 series of measurements (whose values span 0.8 eV), and the barrier for holes is within 0.1 eV of the median of 2 series of measurements (whose values span 0.8 eV). In the check's Al₀.₆₄Ti₀.₃₆O₁.₆₈ on GaN, the insulator's conduction edge over the channel's valence edge is 1.55 eV above one group's measured value, and the barrier for holes is 0.66 eV above one group's measured value. This design may miss by another amount.", "quench_ps": 13.8, "partly_crystallised": false, "strongest_bragg_peak_of_the_cations": 0.232, "barriers_ev": {"electrons": -0.539, "holes": 1.723}, "r2scan_gap_at_one_k_point_ev": 1.627, "largest_force_left_ev_angstrom": 0.052, "structure_from_learned_potential": {"lattice_angstrom": [[9.567, 5.524, 0.0], [-9.567, 5.524, 0.0], [0.0, 0.0, 45.889]], "sites_fractional": [["Ga", 0.0017, 0.4993, 0.6095], ["Ga", 0.1715, 0.8333, 0.6113], ["Ga", 0.9992, 0.9981, 0.6105], ["Ga", 0.1732, 0.3313, 0.6113], ["Ga", 0.334, 0.6632, 0.6104], ["Ga", 0.3339, 0.1668, 0.6103], ["Ga", 0.5075, 0.5049, 0.6109], ["Ga", 0.669, 0.8375, 0.6115], ["Ga", 0.5065, 0.0034, 0.6127], ["Ga", 0.6738, 0.3433, 0.6138], ["Ga", 0.836, 0.6698, 0.6124], ["Ga", 0.8376, 0.1719, 0.612], ["N", 0.1692, 0.6668, 0.5968], ["N", 0.3386, 0.0001, 0.5978], ["N", 0.1663, 0.1633, 0.5963], ["N", 0.3374, 0.4994, 0.5969], ["N", 0.4995, 0.8339, 0.5982], ["N", 0.5033, 0.3343, 0.5983], ["N", 0.6714, 0.6723, 0.5968], ["N", 0.836, 0.0054, 0.5969], ["N", 0.6693, 0.1724, 0.5984], ["N", 0.838, 0.5056, 0.5967], ["N", 0.0052, 0.8338, 0.5977], ["N", 0.0067, 0.3341, 0.5975], ["Ga", 0.1669, 0.6668, 0.5546], ["Ga", 0.3342, 0.9997, 0.5552], ["Ga", 0.1663, 0.1661, 0.5545], ["Ga", 0.3339, 0.4996, 0.5548], ["Ga", 0.5002, 0.8337, 0.5553], ["Ga", 0.5011, 0.3336, 0.5554], ["Ga", 0.6676, 0.6677, 0.5549], ["Ga", 0.8337, 0.001, 0.5549], ["Ga", 0.6669, 0.1678, 0.5557], ["Ga", 0.8333, 0.5009, 0.5549], ["Ga", 0.0004, 0.8329, 0.5552], ["Ga", 0.0008, 0.3328, 0.555], ["N", 0.0, 0.5, 0.5409], ["N", 0.1667, 0.8333, 0.5409], ["N", 0.0, 0.0, 0.5409], ["N", 0.1667, 0.3333, 0.5409], ["N", 0.3333, 0.6667, 0.5409], ["N", 0.3333, 0.1667, 0.5409], ["N", 0.5, 0.5, 0.5409], ["N", 0.6667, 0.8333, 0.5409], ["N", 0.5, 0.0, 0.5409], ["N", 0.6667, 0.3333, 0.5409], ["N", 0.8333, 0.6667, 0.5409], ["N", 0.8333, 0.1667, 0.5409], ["Ga", 0.0, 0.5, 0.4982], ["Ga", 0.1667, 0.8333, 0.4982], ["Ga", 0.0, 0.0, 0.4982], ["Ga", 0.1667, 0.3333, 0.4982], ["Ga", 0.3333, 0.6667, 0.4982], ["Ga", 0.3333, 0.1667, 0.4982], ["Ga", 0.5, 0.5, 0.4982], ["Ga", 0.6667, 0.8333, 0.4982], ["Ga", 0.5, 0.0, 0.4982], ["Ga", 0.6667, 0.3333, 0.4982], ["Ga", 0.8333, 0.6667, 0.4982], ["Ga", 0.8333, 0.1667, 0.4982], ["N", 0.1667, 0.6667, 0.4843], ["N", 0.3333, 1.0, 0.4843], ["N", 0.1667, 0.1667, 0.4843], ["N", 0.3333, 0.5, 0.4843], ["N", 0.5, 0.8333, 0.4843], ["N", 0.5, 0.3333, 0.4843], ["N", 0.6667, 0.6667, 0.4843], ["N", 0.8333, 1.0, 0.4843], ["N", 0.6667, 0.1667, 0.4843], ["N", 0.8333, 0.5, 0.4843], ["N", 0.0, 0.8333, 0.4843], ["N", 1.0, 0.3333, 0.4843], ["Ga", 0.1667, 0.6667, 0.4416], ["Ga", 0.3333, 1.0, 0.4416], ["Ga", 0.1667, 0.1667, 0.4416], ["Ga", 0.3333, 0.5, 0.4416], ["Ga", 0.5, 0.8333, 0.4416], ["Ga", 0.5, 0.3333, 0.4416], ["Ga", 0.6667, 0.6667, 0.4416], ["Ga", 0.8333, 1.0, 0.4416], ["Ga", 0.6667, 0.1667, 0.4416], ["Ga", 0.8333, 0.5, 0.4416], ["Ga", 0.0, 0.8333, 0.4416], ["Ga", 1.0, 0.3333, 0.4416], ["N", 0.0, 0.5, 0.4277], ["N", 0.1667, 0.8333, 0.4277], ["N", 0.0, 0.0, 0.4277], ["N", 0.1667, 0.3333, 0.4277], ["N", 0.3333, 0.6667, 0.4277], ["N", 0.3333, 0.1667, 0.4277], ["N", 0.5, 0.5, 0.4277], ["N", 0.6667, 0.8333, 0.4277], ["N", 0.5, 0.0, 0.4277], ["N", 0.6667, 0.3333, 0.4277], ["N", 0.8333, 0.6667, 0.4277], ["N", 0.8333, 0.1667, 0.4277], ["Ga", 0.0, 0.5, 0.385], ["Ga", 0.1667, 0.8333, 0.385], ["Ga", 0.0, 0.0, 0.385], ["Ga", 0.1667, 0.3333, 0.385], ["Ga", 0.3333, 0.6667, 0.385], ["Ga", 0.3333, 0.1667, 0.385], ["Ga", 0.5, 0.5, 0.385], ["Ga", 0.6667, 0.8333, 0.385], ["Ga", 0.5, 0.0, 0.385], ["Ga", 0.6667, 0.3333, 0.385], ["Ga", 0.8333, 0.6667, 0.385], ["Ga", 0.8333, 0.1667, 0.385], ["N", 0.1667, 0.6667, 0.3711], ["N", 0.3333, 1.0, 0.3711], ["N", 0.1667, 0.1667, 0.3711], ["N", 0.3333, 0.5, 0.3711], ["N", 0.5, 0.8333, 0.3711], ["N", 0.5, 0.3333, 0.3711], ["N", 0.6667, 0.6667, 0.3711], ["N", 0.8333, 1.0, 0.3711], ["N", 0.6667, 0.1667, 0.3711], ["N", 0.8333, 0.5, 0.3711], ["N", 0.0, 0.8333, 0.3711], ["N", 1.0, 0.3333, 0.3711], ["H", 0.3333, 1.0, 0.3489], ["H", 0.1667, 0.1667, 0.3489], ["H", 0.3333, 0.5, 0.3489], ["H", 0.5, 0.8333, 0.3489], ["H", 0.6667, 0.6667, 0.3489], ["H", 0.6667, 0.1667, 0.3489], ["H", 0.8333, 0.5, 0.3489], ["H", 0.0, 0.8333, 0.3489], ["H", 1.0, 0.3333, 0.3489], ["Ga", 0.9964, 0.4999, 0.9997], ["Ga", 0.1668, 0.8366, 0.9992], ["Ga", 0.9929, 0.9999, 0.999], ["Ga", 0.1715, 0.3354, 0.0014], ["Ga", 0.3338, 0.6679, 0.9999], ["Ga", 0.3273, 0.1653, 0.0017], ["Ga", 0.4992, 0.5001, 0.9998], ["Ga", 0.6636, 0.8403, 0.9993], ["Ga", 0.4925, 0.0024, 0.9994], ["Ga", 0.664, 0.3287, 0.9982], ["Ga", 0.8294, 0.6666, 0.9993], ["Ga", 0.8344, 0.1718, 0.002], ["N", 0.1643, 0.6681, 0.013], ["N", 0.3292, 0.0009, 0.0151], ["N", 0.1591, 0.1635, 0.0146], ["N", 0.336, 0.502, 0.0147], ["N", 0.4982, 0.8386, 0.0142], ["N", 0.4985, 0.3324, 0.0138], ["N", 0.6642, 0.6708, 0.0126], ["N", 0.8305, 0.0011, 0.0146], ["N", 0.6628, 0.1634, 0.0142], ["N", 0.8292, 0.5, 0.0133], ["N", 0.9967, 0.8334, 0.0131], ["N", 0.0045, 0.3387, 0.0149], ["Ga", 0.1665, 0.6669, 0.0558], ["Ga", 0.333, 0.9997, 0.0569], ["Ga", 0.1651, 0.1658, 0.0567], ["Ga", 0.3341, 0.5006, 0.0567], ["Ga", 0.5002, 0.8345, 0.0562], ["Ga", 0.5005, 0.3333, 0.0562], ["Ga", 0.6664, 0.6675, 0.0558], ["Ga", 0.8332, 0.9998, 0.0565], ["Ga", 0.6656, 0.1659, 0.0564], ["Ga", 0.8327, 0.4997, 0.0559], ["Ga", 0.9998, 0.8335, 0.0558], ["Ga", 0.001, 0.3345, 0.0568], ["N", 0.0, 0.5, 0.0705], ["N", 0.1667, 0.8333, 0.0705], ["N", 0.0, 0.0, 0.0705], ["N", 0.1667, 0.3333, 0.0705], ["N", 0.3333, 0.6667, 0.0705], ["N", 0.3333, 0.1667, 0.0705], ["N", 0.5, 0.5, 0.0705], ["N", 0.6667, 0.8333, 0.0705], ["N", 0.5, 0.0, 0.0705], ["N", 0.6667, 0.3333, 0.0705], ["N", 0.8333, 0.6667, 0.0705], ["N", 0.8333, 0.1667, 0.0705], ["Ga", 0.0, 0.5, 0.1132], ["Ga", 0.1667, 0.8333, 0.1132], ["Ga", 0.0, 0.0, 0.1132], ["Ga", 0.1667, 0.3333, 0.1132], ["Ga", 0.3333, 0.6667, 0.1132], ["Ga", 0.3333, 0.1667, 0.1132], ["Ga", 0.5, 0.5, 0.1132], ["Ga", 0.6667, 0.8333, 0.1132], ["Ga", 0.5, 0.0, 0.1132], ["Ga", 0.6667, 0.3333, 0.1132], ["Ga", 0.8333, 0.6667, 0.1132], ["Ga", 0.8333, 0.1667, 0.1132], ["N", 0.1667, 0.6667, 0.1271], ["N", 0.3333, 1.0, 0.1271], ["N", 0.1667, 0.1667, 0.1271], ["N", 0.3333, 0.5, 0.1271], ["N", 0.5, 0.8333, 0.1271], ["N", 0.5, 0.3333, 0.1271], ["N", 0.6667, 0.6667, 0.1271], ["N", 0.8333, 1.0, 0.1271], ["N", 0.6667, 0.1667, 0.1271], ["N", 0.8333, 0.5, 0.1271], ["N", 0.0, 0.8333, 0.1271], ["N", 1.0, 0.3333, 0.1271], ["Ga", 0.1667, 0.6667, 0.1698], ["Ga", 0.3333, 1.0, 0.1698], ["Ga", 0.1667, 0.1667, 0.1698], ["Ga", 0.3333, 0.5, 0.1698], ["Ga", 0.5, 0.8333, 0.1698], ["Ga", 0.5, 0.3333, 0.1698], ["Ga", 0.6667, 0.6667, 0.1698], ["Ga", 0.8333, 1.0, 0.1698], ["Ga", 0.6667, 0.1667, 0.1698], ["Ga", 0.8333, 0.5, 0.1698], ["Ga", 0.0, 0.8333, 0.1698], ["Ga", 1.0, 0.3333, 0.1698], ["N", 0.0, 0.5, 0.1837], ["N", 0.1667, 0.8333, 0.1837], ["N", 0.0, 0.0, 0.1837], ["N", 0.1667, 0.3333, 0.1837], ["N", 0.3333, 0.6667, 0.1837], ["N", 0.3333, 0.1667, 0.1837], ["N", 0.5, 0.5, 0.1837], ["N", 0.6667, 0.8333, 0.1837], ["N", 0.5, 0.0, 0.1837], ["N", 0.6667, 0.3333, 0.1837], ["N", 0.8333, 0.6667, 0.1837], ["N", 0.8333, 0.1667, 0.1837], ["Ga", 0.0, 0.5, 0.2264], ["Ga", 0.1667, 0.8333, 0.2264], ["Ga", 0.0, 0.0, 0.2264], ["Ga", 0.1667, 0.3333, 0.2264], ["Ga", 0.3333, 0.6667, 0.2264], ["Ga", 0.3333, 0.1667, 0.2264], ["Ga", 0.5, 0.5, 0.2264], ["Ga", 0.6667, 0.8333, 0.2264], ["Ga", 0.5, 0.0, 0.2264], ["Ga", 0.6667, 0.3333, 0.2264], ["Ga", 0.8333, 0.6667, 0.2264], ["Ga", 0.8333, 0.1667, 0.2264], ["N", 0.1667, 0.6667, 0.2403], ["N", 0.3333, 1.0, 0.2403], ["N", 0.1667, 0.1667, 0.2403], ["N", 0.3333, 0.5, 0.2403], ["N", 0.5, 0.8333, 0.2403], ["N", 0.5, 0.3333, 0.2403], ["N", 0.6667, 0.6667, 0.2403], ["N", 0.8333, 1.0, 0.2403], ["N", 0.6667, 0.1667, 0.2403], ["N", 0.8333, 0.5, 0.2403], ["N", 0.0, 0.8333, 0.2403], ["N", 1.0, 0.3333, 0.2403], ["H", 0.3333, 1.0, 0.2626], ["H", 0.1667, 0.1667, 0.2626], ["H", 0.3333, 0.5, 0.2626], ["H", 0.5, 0.8333, 0.2626], ["H", 0.6667, 0.6667, 0.2626], ["H", 0.6667, 0.1667, 0.2626], ["H", 0.8333, 0.5, 0.2626], ["H", 0.0, 0.8333, 0.2626], ["H", 1.0, 0.3333, 0.2626], ["O", 0.889, 0.5398, 0.6958], ["Sn", 0.0848, 0.6599, 0.8352], ["O", 0.185, 0.0248, 0.6954], ["O", 0.0045, 0.0068, 0.805], ["Sn", 0.6505, 0.2414, 0.9194], ["O", 0.6966, 0.5313, 0.7938], ["O", 0.5962, 0.8526, 0.8593], ["O", 0.4749, 0.7361, 0.7543], ["O", 0.9909, 0.9907, 0.6509], ["O", 0.3791, 0.0277, 0.7592], ["O", 0.8494, 0.9961, 0.8912], ["Sn", 0.8618, 0.6991, 0.7731], ["O", 0.4828, 0.4486, 0.9043], ["Sn", 0.4796, 0.8442, 0.9388], ["Sn", 0.639, 0.7945, 0.7199], ["O", 0.7239, 0.7448, 0.9081], ["Sn", 0.1801, 0.455, 0.883], ["Al", 0.0945, 0.4341, 0.7829], ["O", 0.6429, 0.0462, 0.9199], ["O", 0.8616, 0.3193, 0.9065], ["O", 0.7248, 0.765, 0.7614], ["Al", 0.8513, 0.3873, 0.6708], ["Al", 0.6258, 0.2988, 0.7149], ["Sn", 0.3381, 0.0005, 0.6743], ["O", 0.3314, 0.4871, 0.8556], ["O", 0.6718, 0.9373, 0.7988], ["Sn", 0.7721, 0.3866, 0.7866], ["O", 0.1903, 0.1271, 0.7541], ["Sn", 0.1936, 0.962, 0.7356], ["O", 0.0496, 0.165, 0.6947], ["O", 0.4797, 0.1337, 0.7051], ["O", 0.1565, 0.0064, 0.9153], ["O", 0.7473, 0.7186, 0.6982], ["O", 0.1652, 0.8617, 0.9594], ["Sn", 0.3429, 0.3103, 0.9358], ["Al", 0.3152, 0.0198, 0.9361], ["O", 0.8664, 0.5336, 0.7554], ["O", 0.0096, 0.192, 0.9209], ["O", 0.6923, 0.8798, 0.6501], ["O", 0.6074, 0.4339, 0.7028], ["O", 0.1326, 0.4891, 0.9211], ["Al", 0.4651, 0.1936, 0.7793], ["O", 0.6763, 0.3029, 0.9605], ["O", 0.7193, 0.4034, 0.6517], ["O", 0.2072, 0.4069, 0.759], ["O", 0.9872, 0.4652, 0.9603], ["Sn", 0.66, 0.5692, 0.9281], ["O", 0.4909, 0.0008, 0.8447], ["O", 0.3436, 0.1739, 0.8687], ["O", 0.8336, 0.2118, 0.6513], ["Al", 0.0394, 0.3326, 0.9448], ["O", 0.5067, 0.3942, 0.8416], ["O", 0.815, 0.8014, 0.8454], ["Sn", 0.9586, 0.5257, 0.9198], ["Al", 0.0313, 0.1381, 0.8854], ["O", 0.5884, 0.9602, 0.7173], ["Al", 0.5914, 0.767, 0.7839], ["O", 0.1002, 0.2779, 0.8049], ["O", 0.1509, 0.6146, 0.703], ["O", 0.7973, 0.9605, 0.6979], ["O", 0.8277, 0.6991, 0.6515], ["O", 0.437, 0.9812, 0.9594], ["O", 0.4131, 0.3323, 0.7846], ["Sn", 0.1033, 0.2349, 0.7329], ["O", 0.8858, 0.4622, 0.8265], ["O", 0.0787, 0.0383, 0.8622], ["O", 0.2904, 0.1452, 0.9624], ["Al", 0.7345, 0.8311, 0.8745], ["O", 0.5136, 0.0141, 0.6543], ["O", 0.2325, 0.2973, 0.8957], ["O", 0.0107, 0.5015, 0.65], ["Al", 0.2084, 0.992, 0.8787], ["Sn", 0.8946, 0.1196, 0.7959], ["Al", 0.1433, 0.1298, 0.669], ["Sn", 0.8632, 0.3212, 0.8598], ["O", 0.2965, 0.1266, 0.6494], ["O", 0.9253, 0.11, 0.7539], ["O", 0.3329, 0.9434, 0.8955], ["O", 0.5249, 0.5281, 0.6505], ["O", 0.8281, 0.6703, 0.9582], ["O", 0.6165, 0.2741, 0.7539], ["Sn", 0.2056, 0.1767, 0.7984], ["Sn", 0.4937, 0.1867, 0.8439], ["O", 0.3023, 0.7271, 0.8485], ["O", 0.3307, 0.1035, 0.8102], ["O", 0.5075, 0.4757, 0.9595], ["O", 0.9429, 0.9651, 0.9588], ["O", 0.0228, 0.7782, 0.7408], ["Sn", 0.8192, 0.0355, 0.9337], ["Al", 0.4636, 0.9995, 0.7291], ["O", 0.7558, 0.2581, 0.6992], ["O", 0.8812, 0.1915, 0.9636], ["O", 0.4511, 0.6629, 0.701], ["O", 0.1773, 0.5559, 0.8115], ["Al", 0.6358, 0.9843, 0.834], ["O", 0.9078, 0.3151, 0.7817], ["Sn", 0.7052, 0.0632, 0.68], ["O", 0.9927, 0.7526, 0.8068], ["Al", 0.9901, 0.8895, 0.836], ["O", 0.1183, 0.5736, 0.7553], ["O", 0.0238, 0.2791, 0.8649], ["O", 0.66, 0.2543, 0.8712], ["Al", 0.3424, 0.6114, 0.8295], ["O", 0.3006, 0.8794, 0.7127], ["O", 0.2476, 0.4178, 0.7072], ["Al", 0.5278, 0.4753, 0.8077], ["Sn", 0.9988, 0.8425, 0.9373], ["O", 0.1958, 0.3438, 0.961], ["O", 0.0057, 0.7136, 0.9087], ["O", 0.6617, 0.8796, 0.9591], ["Al", 0.391, 0.3615, 0.8718], ["O", 0.748, 0.4644, 0.9131], ["O", 0.4877, 0.6215, 0.8079], ["O", 0.1178, 0.8433, 0.8525], ["O", 0.6013, 0.2307, 0.8064], ["Al", 0.8241, 0.8537, 0.6689], ["Al", 0.0074, 0.6008, 0.7276], ["Al", 0.738, 0.5612, 0.6807], ["O", 0.3655, 0.675, 0.9617], ["O", 0.2015, 0.8144, 0.6519], ["Al", 0.1607, 0.6441, 0.6657], ["O", 0.2966, 0.6194, 0.6503], ["Al", 0.4144, 0.8621, 0.8742], ["Sn", 0.3594, 0.4943, 0.6715], ["O", 0.4167, 0.7518, 0.9019], ["Sn", 0.2866, 0.5899, 0.7318], ["O", 0.4486, 0.1942, 0.9217], ["O", 0.0416, 0.5285, 0.871], ["O", 0.2141, 0.3116, 0.6499], ["O", 0.7976, 0.145, 0.8325]]}, "structure_after_r2scan": {"lattice_angstrom": [[9.567, 5.524, 0.0], [-9.567, 5.524, 0.0], [0.0, 0.0, 45.889]], "sites_fractional": [["Ga", 0.001, 0.4981, 0.6094], ["Ga", 0.1708, 0.8315, 0.6112], ["Ga", 0.9985, 0.9971, 0.6106], ["Ga", 0.1725, 0.3301, 0.6111], ["Ga", 0.3336, 0.6617, 0.6102], ["Ga", 0.3328, 0.1655, 0.6102], ["Ga", 0.5074, 0.5037, 0.6109], ["Ga", 0.6684, 0.8367, 0.6113], ["Ga", 0.5058, 0.0025, 0.6126], ["Ga", 0.6732, 0.3422, 0.6136], ["Ga", 0.8355, 0.6689, 0.6123], ["Ga", 0.8371, 0.171, 0.6118], ["N", 0.1689, 0.6656, 0.5969], ["N", 0.3377, 0.9989, 0.598], ["N", 0.1657, 0.1623, 0.5964], ["N", 0.3372, 0.4981, 0.5969], ["N", 0.499, 0.8329, 0.5983], ["N", 0.5027, 0.333, 0.5984], ["N", 0.6711, 0.6716, 0.5969], ["N", 0.8355, 0.0043, 0.597], ["N", 0.6688, 0.1714, 0.5984], ["N", 0.8374, 0.5046, 0.5968], ["N", 0.005, 0.833, 0.5978], ["N", 0.0062, 0.3332, 0.5975], ["Ga", 0.1668, 0.6667, 0.5545], ["Ga", 0.3342, 0.9996, 0.5551], ["Ga", 0.1661, 0.166, 0.5544], ["Ga", 0.3338, 0.4994, 0.5546], ["Ga", 0.5001, 0.8336, 0.5552], ["Ga", 0.501, 0.3335, 0.5554], ["Ga", 0.6676, 0.6676, 0.5549], ["Ga", 0.8337, 0.001, 0.5548], ["Ga", 0.6668, 0.1678, 0.5556], ["Ga", 0.8333, 0.5009, 0.5548], ["Ga", 0.0003, 0.8328, 0.5551], ["Ga", 0.0008, 0.3327, 0.5549], ["N", 0.0, 0.5, 0.5409], ["N", 0.1667, 0.8333, 0.5409], ["N", 0.0, 0.0, 0.5409], ["N", 0.1667, 0.3333, 0.5409], ["N", 0.3333, 0.6667, 0.5409], ["N", 0.3333, 0.1667, 0.5409], ["N", 0.5, 0.5, 0.5409], ["N", 0.6667, 0.8333, 0.5409], ["N", 0.5, 0.0, 0.5409], ["N", 0.6667, 0.3333, 0.5409], ["N", 0.8333, 0.6667, 0.5409], ["N", 0.8333, 0.1667, 0.5409], ["Ga", 0.0, 0.5, 0.4982], ["Ga", 0.1667, 0.8333, 0.4982], ["Ga", 0.0, 0.0, 0.4982], ["Ga", 0.1667, 0.3333, 0.4982], ["Ga", 0.3333, 0.6667, 0.4982], ["Ga", 0.3333, 0.1667, 0.4982], ["Ga", 0.5, 0.5, 0.4982], ["Ga", 0.6667, 0.8333, 0.4982], ["Ga", 0.5, 0.0, 0.4982], ["Ga", 0.6667, 0.3333, 0.4982], ["Ga", 0.8333, 0.6667, 0.4982], ["Ga", 0.8333, 0.1667, 0.4982], ["N", 0.1667, 0.6667, 0.4843], ["N", 0.3333, 1.0, 0.4843], ["N", 0.1667, 0.1667, 0.4843], ["N", 0.3333, 0.5, 0.4843], ["N", 0.5, 0.8333, 0.4843], ["N", 0.5, 0.3333, 0.4843], ["N", 0.6667, 0.6667, 0.4843], ["N", 0.8333, 1.0, 0.4843], ["N", 0.6667, 0.1667, 0.4843], ["N", 0.8333, 0.5, 0.4843], ["N", 0.0, 0.8333, 0.4843], ["N", 1.0, 0.3333, 0.4843], ["Ga", 0.1667, 0.6667, 0.4416], ["Ga", 0.3333, 1.0, 0.4416], ["Ga", 0.1667, 0.1667, 0.4416], ["Ga", 0.3333, 0.5, 0.4416], ["Ga", 0.5, 0.8333, 0.4416], ["Ga", 0.5, 0.3333, 0.4416], ["Ga", 0.6667, 0.6667, 0.4416], ["Ga", 0.8333, 1.0, 0.4416], ["Ga", 0.6667, 0.1667, 0.4416], ["Ga", 0.8333, 0.5, 0.4416], ["Ga", 0.0, 0.8333, 0.4416], ["Ga", 1.0, 0.3333, 0.4416], ["N", 0.0, 0.5, 0.4277], ["N", 0.1667, 0.8333, 0.4277], ["N", 0.0, 0.0, 0.4277], ["N", 0.1667, 0.3333, 0.4277], ["N", 0.3333, 0.6667, 0.4277], ["N", 0.3333, 0.1667, 0.4277], ["N", 0.5, 0.5, 0.4277], ["N", 0.6667, 0.8333, 0.4277], ["N", 0.5, 0.0, 0.4277], ["N", 0.6667, 0.3333, 0.4277], ["N", 0.8333, 0.6667, 0.4277], ["N", 0.8333, 0.1667, 0.4277], ["Ga", 0.0, 0.5, 0.385], ["Ga", 0.1667, 0.8333, 0.385], ["Ga", 0.0, 0.0, 0.385], ["Ga", 0.1667, 0.3333, 0.385], ["Ga", 0.3333, 0.6667, 0.385], ["Ga", 0.3333, 0.1667, 0.385], ["Ga", 0.5, 0.5, 0.385], ["Ga", 0.6667, 0.8333, 0.385], ["Ga", 0.5, 0.0, 0.385], ["Ga", 0.6667, 0.3333, 0.385], ["Ga", 0.8333, 0.6667, 0.385], ["Ga", 0.8333, 0.1667, 0.385], ["N", 0.1667, 0.6667, 0.3711], ["N", 0.3333, 1.0, 0.3711], ["N", 0.1667, 0.1667, 0.3711], ["N", 0.3333, 0.5, 0.3711], ["N", 0.5, 0.8333, 0.3711], ["N", 0.5, 0.3333, 0.3711], ["N", 0.6667, 0.6667, 0.3711], ["N", 0.8333, 1.0, 0.3711], ["N", 0.6667, 0.1667, 0.3711], ["N", 0.8333, 0.5, 0.3711], ["N", 0.0, 0.8333, 0.3711], ["N", 1.0, 0.3333, 0.3711], ["H", 0.3333, 1.0, 0.3489], ["H", 0.1667, 0.1667, 0.3489], ["H", 0.3333, 0.5, 0.3489], ["H", 0.5, 0.8333, 0.3489], ["H", 0.6667, 0.6667, 0.3489], ["H", 0.6667, 0.1667, 0.3489], ["H", 0.8333, 0.5, 0.3489], ["H", 0.0, 0.8333, 0.3489], ["H", 1.0, 0.3333, 0.3489], ["Ga", 0.9963, 0.4978, 0.9997], ["Ga", 0.1662, 0.835, 0.9997], ["Ga", 0.9924, 0.9976, 0.9992], ["Ga", 0.1714, 0.334, 0.0015], ["Ga", 0.3334, 0.6663, 1.0], ["Ga", 0.3269, 0.1639, 0.002], ["Ga", 0.4991, 0.4984, 0.0], ["Ga", 0.6632, 0.8383, 0.9996], ["Ga", 0.4915, 0.0, 0.9997], ["Ga", 0.6638, 0.3271, 0.9982], ["Ga", 0.829, 0.6642, 0.9996], ["Ga", 0.8342, 0.1696, 0.0021], ["N", 0.164, 0.6664, 0.013], ["N", 0.3289, 0.9995, 0.0151], ["N", 0.1587, 0.162, 0.0146], ["N", 0.336, 0.5007, 0.0146], ["N", 0.498, 0.837, 0.0142], ["N", 0.4983, 0.331, 0.0137], ["N", 0.664, 0.6692, 0.0125], ["N", 0.8303, 0.9993, 0.0145], ["N", 0.6627, 0.162, 0.0139], ["N", 0.8291, 0.4979, 0.0133], ["N", 0.9961, 0.8318, 0.0131], ["N", 0.0041, 0.3367, 0.0148], ["Ga", 0.1663, 0.6666, 0.0559], ["Ga", 0.333, 0.9997, 0.057], ["Ga", 0.1649, 0.1657, 0.0568], ["Ga", 0.334, 0.5004, 0.0568], ["Ga", 0.5001, 0.8344, 0.0564], ["Ga", 0.5004, 0.3332, 0.0563], ["Ga", 0.6663, 0.6673, 0.056], ["Ga", 0.8331, 0.9996, 0.0567], ["Ga", 0.6655, 0.1658, 0.0564], ["Ga", 0.8327, 0.4995, 0.056], ["Ga", 0.9997, 0.8334, 0.056], ["Ga", 0.0011, 0.3343, 0.0569], ["N", 0.0, 0.5, 0.0705], ["N", 0.1667, 0.8333, 0.0705], ["N", 0.0, 0.0, 0.0705], ["N", 0.1667, 0.3333, 0.0705], ["N", 0.3333, 0.6667, 0.0705], ["N", 0.3333, 0.1667, 0.0705], ["N", 0.5, 0.5, 0.0705], ["N", 0.6667, 0.8333, 0.0705], ["N", 0.5, 0.0, 0.0705], ["N", 0.6667, 0.3333, 0.0705], ["N", 0.8333, 0.6667, 0.0705], ["N", 0.8333, 0.1667, 0.0705], ["Ga", 0.0, 0.5, 0.1132], ["Ga", 0.1667, 0.8333, 0.1132], ["Ga", 0.0, 0.0, 0.1132], ["Ga", 0.1667, 0.3333, 0.1132], ["Ga", 0.3333, 0.6667, 0.1132], ["Ga", 0.3333, 0.1667, 0.1132], ["Ga", 0.5, 0.5, 0.1132], ["Ga", 0.6667, 0.8333, 0.1132], ["Ga", 0.5, 0.0, 0.1132], ["Ga", 0.6667, 0.3333, 0.1132], ["Ga", 0.8333, 0.6667, 0.1132], ["Ga", 0.8333, 0.1667, 0.1132], ["N", 0.1667, 0.6667, 0.1271], ["N", 0.3333, 1.0, 0.1271], ["N", 0.1667, 0.1667, 0.1271], ["N", 0.3333, 0.5, 0.1271], ["N", 0.5, 0.8333, 0.1271], ["N", 0.5, 0.3333, 0.1271], ["N", 0.6667, 0.6667, 0.1271], ["N", 0.8333, 1.0, 0.1271], ["N", 0.6667, 0.1667, 0.1271], ["N", 0.8333, 0.5, 0.1271], ["N", 0.0, 0.8333, 0.1271], ["N", 1.0, 0.3333, 0.1271], ["Ga", 0.1667, 0.6667, 0.1698], ["Ga", 0.3333, 1.0, 0.1698], ["Ga", 0.1667, 0.1667, 0.1698], ["Ga", 0.3333, 0.5, 0.1698], ["Ga", 0.5, 0.8333, 0.1698], ["Ga", 0.5, 0.3333, 0.1698], ["Ga", 0.6667, 0.6667, 0.1698], ["Ga", 0.8333, 1.0, 0.1698], ["Ga", 0.6667, 0.1667, 0.1698], ["Ga", 0.8333, 0.5, 0.1698], ["Ga", 0.0, 0.8333, 0.1698], ["Ga", 1.0, 0.3333, 0.1698], ["N", 0.0, 0.5, 0.1837], ["N", 0.1667, 0.8333, 0.1837], ["N", 0.0, 0.0, 0.1837], ["N", 0.1667, 0.3333, 0.1837], ["N", 0.3333, 0.6667, 0.1837], ["N", 0.3333, 0.1667, 0.1837], ["N", 0.5, 0.5, 0.1837], ["N", 0.6667, 0.8333, 0.1837], ["N", 0.5, 0.0, 0.1837], ["N", 0.6667, 0.3333, 0.1837], ["N", 0.8333, 0.6667, 0.1837], ["N", 0.8333, 0.1667, 0.1837], ["Ga", 0.0, 0.5, 0.2264], ["Ga", 0.1667, 0.8333, 0.2264], ["Ga", 0.0, 0.0, 0.2264], ["Ga", 0.1667, 0.3333, 0.2264], ["Ga", 0.3333, 0.6667, 0.2264], ["Ga", 0.3333, 0.1667, 0.2264], ["Ga", 0.5, 0.5, 0.2264], ["Ga", 0.6667, 0.8333, 0.2264], ["Ga", 0.5, 0.0, 0.2264], ["Ga", 0.6667, 0.3333, 0.2264], ["Ga", 0.8333, 0.6667, 0.2264], ["Ga", 0.8333, 0.1667, 0.2264], ["N", 0.1667, 0.6667, 0.2403], ["N", 0.3333, 1.0, 0.2403], ["N", 0.1667, 0.1667, 0.2403], ["N", 0.3333, 0.5, 0.2403], ["N", 0.5, 0.8333, 0.2403], ["N", 0.5, 0.3333, 0.2403], ["N", 0.6667, 0.6667, 0.2403], ["N", 0.8333, 1.0, 0.2403], ["N", 0.6667, 0.1667, 0.2403], ["N", 0.8333, 0.5, 0.2403], ["N", 0.0, 0.8333, 0.2403], ["N", 1.0, 0.3333, 0.2403], ["H", 0.3333, 1.0, 0.2626], ["H", 0.1667, 0.1667, 0.2626], ["H", 0.3333, 0.5, 0.2626], ["H", 0.5, 0.8333, 0.2626], ["H", 0.6667, 0.6667, 0.2626], ["H", 0.6667, 0.1667, 0.2626], ["H", 0.8333, 0.5, 0.2626], ["H", 0.0, 0.8333, 0.2626], ["H", 1.0, 0.3333, 0.2626], ["O", 0.887, 0.534, 0.6961], ["Sn", 0.083, 0.6509, 0.8353], ["O", 0.1829, 0.025, 0.6959], ["O", 0.002, 0.9968, 0.8053], ["Sn", 0.6476, 0.2361, 0.9195], ["O", 0.6946, 0.5222, 0.7939], ["O", 0.5971, 0.8419, 0.859], ["O", 0.4761, 0.7236, 0.7541], ["O", 0.9881, 0.9885, 0.6512], ["O", 0.3756, 0.0201, 0.7587], ["O", 0.8487, 0.9889, 0.8914], ["Sn", 0.8605, 0.6901, 0.7733], ["O", 0.4818, 0.4422, 0.9042], ["Sn", 0.4784, 0.8408, 0.9389], ["Sn", 0.6354, 0.7883, 0.7198], ["O", 0.7259, 0.7389, 0.9086], ["Sn", 0.1778, 0.4457, 0.883], ["Al", 0.0915, 0.427, 0.7827], ["O", 0.6427, 0.0429, 0.9201], ["O", 0.8587, 0.3122, 0.9064], ["O", 0.7266, 0.7578, 0.7619], ["Al", 0.8494, 0.3824, 0.6707], ["Al", 0.6229, 0.2933, 0.7147], ["Sn", 0.3347, 0.998, 0.6738], ["O", 0.3278, 0.477, 0.8552], ["O", 0.6702, 0.9275, 0.7988], ["Sn", 0.7692, 0.377, 0.7866], ["O", 0.1864, 0.1174, 0.7546], ["Sn", 0.1902, 0.9547, 0.7352], ["O", 0.0448, 0.1658, 0.6948], ["O", 0.476, 0.1288, 0.7048], ["O", 0.1537, 0.9996, 0.9154], ["O", 0.7421, 0.7122, 0.6981], ["O", 0.1635, 0.8596, 0.9598], ["Sn", 0.3411, 0.3062, 0.9359], ["Al", 0.3121, 0.0154, 0.937], ["O", 0.8672, 0.5259, 0.7558], ["O", 0.0083, 0.1867, 0.9209], ["O", 0.6906, 0.8774, 0.6503], ["O", 0.6049, 0.4288, 0.7028], ["O", 0.1306, 0.4822, 0.9207], ["Al", 0.4621, 0.1848, 0.779], ["O", 0.673, 0.307, 0.9599], ["O", 0.7181, 0.401, 0.6518], ["O", 0.2022, 0.3977, 0.7589], ["O", 0.9863, 0.46, 0.9602], ["Sn", 0.6591, 0.5617, 0.9283], ["O", 0.4903, 0.9908, 0.845], ["O", 0.3413, 0.1648, 0.8684], ["O", 0.8311, 0.2083, 0.6513], ["Al", 0.0377, 0.3269, 0.945], ["O", 0.5045, 0.3846, 0.8416], ["O", 0.8151, 0.791, 0.8458], ["Sn", 0.9565, 0.5185, 0.9197], ["Al", 0.0304, 0.1304, 0.8856], ["O", 0.585, 0.9545, 0.7173], ["Al", 0.5916, 0.757, 0.784], ["O", 0.0979, 0.2682, 0.8049], ["O", 0.149, 0.6032, 0.7028], ["O", 0.7952, 0.9555, 0.6983], ["O", 0.8258, 0.6961, 0.6516], ["O", 0.4355, 0.9778, 0.9595], ["O", 0.4099, 0.3224, 0.7849], ["Sn", 0.1024, 0.2254, 0.7333], ["O", 0.8832, 0.4522, 0.8263], ["O", 0.0771, 0.0305, 0.8622], ["O", 0.2901, 0.1424, 0.9626], ["Al", 0.7351, 0.8227, 0.8747], ["O", 0.5114, 0.011, 0.6544], ["O", 0.2312, 0.2894, 0.8956], ["O", 0.0083, 0.4987, 0.65], ["Al", 0.2059, 0.9835, 0.879], ["Sn", 0.8926, 0.1107, 0.796], ["Al", 0.1397, 0.129, 0.6691], ["Sn", 0.8605, 0.3123, 0.8598], ["O", 0.2926, 0.1242, 0.6495], ["O", 0.9233, 0.1009, 0.7541], ["O", 0.3298, 0.9351, 0.8953], ["O", 0.5243, 0.5232, 0.6506], ["O", 0.8271, 0.6634, 0.9584], ["O", 0.6135, 0.2668, 0.7538], ["Sn", 0.2028, 0.1665, 0.799], ["Sn", 0.4915, 0.176, 0.8438], ["O", 0.3003, 0.7183, 0.8485], ["O", 0.3285, 0.0932, 0.81], ["O", 0.5054, 0.4727, 0.9594], ["O", 0.9413, 0.9596, 0.9588], ["O", 0.0217, 0.7705, 0.7409], ["Sn", 0.8181, 0.0295, 0.9338], ["Al", 0.4597, 0.9937, 0.7284], ["O", 0.7521, 0.252, 0.6991], ["O", 0.8789, 0.1862, 0.9635], ["O", 0.4479, 0.6628, 0.7001], ["O", 0.1747, 0.5474, 0.8115], ["Al", 0.635, 0.9737, 0.8343], ["O", 0.9057, 0.3068, 0.7816], ["Sn", 0.7029, 0.0573, 0.6797], ["O", 0.9926, 0.7435, 0.8068], ["Al", 0.9893, 0.8809, 0.8363], ["O", 0.1202, 0.569, 0.7552], ["O", 0.0216, 0.2709, 0.8649], ["O", 0.6579, 0.2461, 0.8709], ["Al", 0.3406, 0.6028, 0.8295], ["O", 0.2963, 0.8741, 0.7118], ["O", 0.2621, 0.4101, 0.7083], ["Al", 0.5253, 0.4659, 0.8077], ["Sn", 0.9958, 0.8353, 0.9374], ["O", 0.1949, 0.34, 0.9609], ["O", 0.0081, 0.7079, 0.9092], ["O", 0.6599, 0.8741, 0.9591], ["Al", 0.3898, 0.3527, 0.8718], ["O", 0.7475, 0.4597, 0.9121], ["O", 0.4851, 0.6117, 0.8078], ["O", 0.1157, 0.8343, 0.8525], ["O", 0.598, 0.2212, 0.8062], ["Al", 0.8217, 0.8491, 0.6689], ["Al", 0.0066, 0.5934, 0.7275], ["Al", 0.7344, 0.5547, 0.6803], ["O", 0.3617, 0.6727, 0.9616], ["O", 0.1994, 0.8107, 0.6521], ["Al", 0.1595, 0.64, 0.6657], ["O", 0.2946, 0.6151, 0.6502], ["Al", 0.4101, 0.8538, 0.8743], ["Sn", 0.3589, 0.4911, 0.6713], ["O", 0.4178, 0.7472, 0.9019], ["Sn", 0.2858, 0.5804, 0.7315], ["O", 0.4456, 0.1878, 0.9216], ["O", 0.0387, 0.5204, 0.8708], ["O", 0.2105, 0.3093, 0.6501], ["O", 0.7955, 0.1355, 0.8326]]}, "definitions": "The barrier for holes is the channel's valence edge less the insulator's, and that for electrons is the insulator's conduction edge less the channel's. By our own rule, the glass's valence edge passes over one filled level for every 20 anions, which in oxides usually puts it 0.2 to 0.7 eV under the highest, and with nitrogen can put it further. Its conduction edge passes over up to as many empty levels that are spread over fewer than ten atoms.", "run_times": ["r²SCAN and HSE06 on the channel's crystal (4 atoms): 11 s on 16 vCPUs (Intel Xeon).", "melt, quench and vibrations of the glass with PET-MAD, 6 runs (121 atoms): 2,527 to 3,013 s each on 4 vCPUs (AMD EPYC).", "r²SCAN relaxation of the glass in the DFT code, 6 runs (121 atoms): 102 to 208 s each on 16 vCPUs (AMD EPYC, Intel Xeon).", "levels of the glass in the DFT code, once with HSE06 and twice with dielectric-dependent PBE0, 6 runs (121 atoms): 276 to 430 s each on 16 vCPUs (AMD EPYC, Intel Xeon).", "melt and quench of the insulator on the channel with PET-MAD, 10 runs (298 atoms): 1,050 to 1,545 s each on 16 vCPUs (AMD EPYC).", "r²SCAN relaxation of the stack in the DFT code, 10 runs (388 atoms): 325 to 689 s each on 16 vCPUs (AMD EPYC, Intel Xeon)."]}